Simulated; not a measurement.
{"formula": "NbF5", "space_group": "Pnma", "property": "Bader charges", "method": {"name": "r²SCAN+rVV10, with Bader's analysis of the density", "program": "our DFT code", "known_error": "In our tests on over 100 crystals, our DFT code's and VASP's mean charges of an element differed by 0.01 e in the median, and by about 0.3 e at most, in perchlorates, where our DFT code's match a calculation with all the electrons."}, "notes": ["Sites are numbered by element in the order of the structure's list, and are given only where an element's atoms differ by 0.05 e or more.", "A Bader charge is not an oxidation state: in a salt it's usually smaller, and in an alloy it also counts how the atoms share the space.", "Our own script averages the atoms' charges, and gives any maximum of the density on a bond between two like atoms of a non-metal or metalloid to those atoms.", "The remaining notes are on the crystal's structure and ground state.", "The gap of a halide in r²SCAN+rVV10 is typically 25 to 35% too narrow, by our tests."], "structure": {"cell": {"a": 13.344, "b": 5.642, "c": 4.813}, "sites": [["Nb", "4c", 0.0946, 0.25, 0.1783], ["F", "4a", 0, 0, 0], ["F", "4c", 0.1461, 0.25, 0.8189], ["F", "4c", 0.4927, 0.25, 0.0578], ["F", "8d", 0.1718, 0.0064, 0.3082]], "relaxed_in": "r²SCAN+rVV10", "starting_structure": "a guess, made by putting other elements into another crystal's structure, and relaxing or resizing it with learned potentials"}, "values": {"mean_charges_e": {"Nb": 3.14, "F": -0.63}, "charges_of_unlike_sites_e": {"F1": -0.73, "F2": -0.62, "F3": -0.62, "F4": -0.59}, "mean_basin_volumes_Å3": {"Nb": 8.8, "F": 15.2}}, "ground_state": {"method": "r²SCAN+rVV10", "program": "our DFT code", "energy_above_hull_meV_per_atom": 14, "magnetic_order": "none"}, "notes_on_the_results": {"notes": ["The basins leave out 7% of the cell, where the density is under 0.001 electrons per bohr³.", "The remaining notes are on the crystal's structure and ground state.", "The crystal's relaxation began in space group P2_12_12_1 with 24 atoms in the primitive cell, and ended within 0.03 Å of the higher symmetry of space group Pnma.", "Started from a learned potential's guess instead, DFT relaxes the crystal into another form, with space group P2_12_12_1 and 13.76 Å³ per atom, which is 3 meV per atom lower.", "The crystal lies 14 meV per atom above another structure of this formula, one from the Materials Project in space group C2/m."]}, "run_times": {"this_property": ["Our DFT code, r²SCAN+rVV10 single point with Bader charges (24 atoms, 120 k-points): 17 s on 16 vCPUs (AMD EPYC)."]}}